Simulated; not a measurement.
{"formula": "C10H16N2O9S3", "space_group": "P-1", "property": "electric field gradients and quadrupole couplings", "method": {"name": "r²SCAN+rVV10", "program": "dft", "known_error": "In our tests on 74 crystals, 83 quadrupole couplings of various elements lay typically 10% from the measured ones, and within 25% four times in five, though small ones can be far off."}, "notes": ["The gradients are for atoms at rest. Vzz is the tensor's principal value of largest size. A coupling is the size of eQVzz/h, for the isotope's tabulated quadrupole moment Q (Stone, IAEA, INDC(NDS)-0833, 2021). A site's number counts its element's sites in the structure's order.", "Our tests had no ²H, and no ¹⁴N in a molecule. Where water or a CH₃, NH₃ or NH₄ group turns, a measured coupling is an average, and can be far smaller.", "The remaining notes are on the crystal's structure and ground state.", "In a crystal of molecules, the gap in r²SCAN+rVV10 was typically 35 to 45% narrower than by G₀W₀ in our tests."], "caution": "Some of these results are doubtful; see the notes after them.", "structure": {"cell": {"a": 7.865, "b": 8.413, "c": 12.648, "alpha": 74.84, "beta": 78.88, "gamma": 67.68}, "sites": [["C", "2i", 0.0287, 0.491, 0.167], ["C", "2i", 0.0416, 0.742, 0.5366], ["C", "2i", 0.1559, 0.7003, 0.3511], ["C", "2i", 0.2593, 1.0005, 0.0439], ["C", "2i", 0.2794, 0.7319, 0.2453], ["C", "2i", 0.2962, 0.8401, 0.4382], ["C", "2i", 0.3304, 0.7311, 0.7659], ["C", "2i", 0.3507, 0.5743, 0.1885], ["C", "2i", 0.3974, 0.1445, 0.6281], ["C", "2i", 0.4499, 0.765, 0.2616], ["H", "2i", 0.0207, 0.5492, 0.8933], ["H", "2i", 0.0356, 0.8298, 0.5875], ["H", "2i", 0.0703, 0.388, 0.8111], ["H", "2i", 0.0665, 0.3843, 0.238], ["H", "2i", 0.0953, 0.2312, 0.4843], ["H", "2i", 0.0966, 0.6052, 0.5792], ["H", "2i", 0.1605, 0.1112, -0.0051], ["H", "2i", 0.2568, 0.6386, 0.7904], ["H", "2i", 0.2637, 0.8405, 0.7019], ["H", "2i", 0.315, 0.89, 0.0027], ["H", "2i", 0.3223, 0.1131, 0.7075], ["H", "2i", 0.3086, 0.2635, 0.5787], ["H", "2i", 0.3441, 0.7745, 0.8364], ["H", "2i", 0.3651, 0.0387, 0.0635], ["H", "2i", 0.4433, 0.0377, 0.5849], ["H", "2i", 0.4704, 0.5872, 0.1305], ["O", "2i", 0.033, 0.0806, 0.85], ["O", "2i", 0.0519, 0.6219, 0.3566], ["O", "2i", 0.1021, 0.0725, 0.2345], ["O", "2i", 0.1772, 0.6812, 0.0087], ["O", "2i", 0.2916, 0.9057, 0.5137], ["O", "2i", 0.3409, 0.262, 0.3198], ["O", "2i", 0.3616, 0.3678, 0.0674], ["O", "2i", 0.4158, 0.2574, 0.8073], ["O", "2i", 0.4708, 0.4426, 0.3848], ["N", "2i", 0.1627, 0.7707, 0.4353], ["N", "2i", 0.4407, 0.8243, 0.3535], ["S", "2i", 0.1271, 0.9481, 0.168], ["S", "2i", 0.2296, 0.5286, 0.0969], ["S", "2i", 0.4497, 0.3735, 0.2964]], "relaxed_in": "r²SCAN+rVV10", "starting_structure": "a measured one from the Crystallography Open Database"}, "values": {"sites": {"C1": {"Vzz_1e21_V_per_m2": 2.66, "asymmetry": 0.32}, "C2": {"Vzz_1e21_V_per_m2": 4.27, "asymmetry": 0.13}, "C3": {"Vzz_1e21_V_per_m2": 2.91, "asymmetry": 0.5}, "C4": {"Vzz_1e21_V_per_m2": 2.75, "asymmetry": 0.03}, "C5": {"Vzz_1e21_V_per_m2": 1.03, "asymmetry": 0.73}, "C6": {"Vzz_1e21_V_per_m2": 2.21, "asymmetry": 0.88}, "C7": {"Vzz_1e21_V_per_m2": 2.52, "asymmetry": 0.19}, "C8": {"Vzz_1e21_V_per_m2": -2.15, "asymmetry": 0.2}, "C9": {"Vzz_1e21_V_per_m2": 4.33, "asymmetry": 0.19}, "C10": {"Vzz_1e21_V_per_m2": 3.02, "asymmetry": 0.44}, "H1": {"Vzz_1e21_V_per_m2": 2.73, "asymmetry": 0.07, "isotope": "2H", "quadrupole_coupling_size_MHz": 0.188, "highest_NQR_line_MHz": 0.144}, "H2": {"Vzz_1e21_V_per_m2": 2.79, "asymmetry": 0.06, "isotope": "2H", "quadrupole_coupling_size_MHz": 0.193, "highest_NQR_line_MHz": 0.148}, "H3": {"Vzz_1e21_V_per_m2": 2.73, "asymmetry": 0.04, "isotope": "2H", "quadrupole_coupling_size_MHz": 0.189, "highest_NQR_line_MHz": 0.144}, "H4": {"Vzz_1e21_V_per_m2": 2.75, "asymmetry": 0.05, "isotope": "2H", "quadrupole_coupling_size_MHz": 0.19, "highest_NQR_line_MHz": 0.145}, "H5": {"Vzz_1e21_V_per_m2": 2.82, "asymmetry": 0.09, "isotope": "2H", "quadrupole_coupling_size_MHz": 0.195, "highest_NQR_line_MHz": 0.151}, "H6": {"Vzz_1e21_V_per_m2": 2.74, "asymmetry": 0.09, "isotope": "2H", "quadrupole_coupling_size_MHz": 0.189, "highest_NQR_line_MHz": 0.147}, "H7": {"Vzz_1e21_V_per_m2": 2.7, "asymmetry": 0.05, "isotope": "2H", "quadrupole_coupling_size_MHz": 0.186, "highest_NQR_line_MHz": 0.142}, "H8": {"Vzz_1e21_V_per_m2": 2.83, "asymmetry": 0.04, "isotope": "2H", "quadrupole_coupling_size_MHz": 0.196, "highest_NQR_line_MHz": 0.149}, "H9": {"Vzz_1e21_V_per_m2": 2.72, "asymmetry": 0.03, "isotope": "2H", "quadrupole_coupling_size_MHz": 0.188, "highest_NQR_line_MHz": 0.143}, "H10": {"Vzz_1e21_V_per_m2": 2.76, "asymmetry": 0.05, "isotope": "2H", "quadrupole_coupling_size_MHz": 0.191, "highest_NQR_line_MHz": 0.146}, "H11": {"Vzz_1e21_V_per_m2": 2.77, "asymmetry": 0.08, "isotope": "2H", "quadrupole_coupling_size_MHz": 0.191, "highest_NQR_line_MHz": 0.147}, "H12": {"Vzz_1e21_V_per_m2": 2.73, "asymmetry": 0.09, "isotope": "2H", "quadrupole_coupling_size_MHz": 0.189, "highest_NQR_line_MHz": 0.146}, "H13": {"Vzz_1e21_V_per_m2": 2.82, "asymmetry": 0.03, "isotope": "2H", "quadrupole_coupling_size_MHz": 0.195, "highest_NQR_line_MHz": 0.148}, "H14": {"Vzz_1e21_V_per_m2": 2.8, "asymmetry": 0.06, "isotope": "2H", "quadrupole_coupling_size_MHz": 0.193, "highest_NQR_line_MHz": 0.148}, "H15": {"Vzz_1e21_V_per_m2": 2.79, "asymmetry": 0.07, "isotope": "2H", "quadrupole_coupling_size_MHz": 0.193, "highest_NQR_line_MHz": 0.148}, "H16": {"Vzz_1e21_V_per_m2": 2.43, "asymmetry": 0.0, "isotope": "2H", "quadrupole_coupling_size_MHz": 0.168, "highest_NQR_line_MHz": 0.126}, "O1": {"Vzz_1e21_V_per_m2": 11.8, "asymmetry": 0.15, "isotope": "17O", "quadrupole_coupling_size_MHz": 7.29, "highest_NQR_line_MHz": 2.18}, "O2": {"Vzz_1e21_V_per_m2": -15.6, "asymmetry": 0.01, "isotope": "17O", "quadrupole_coupling_size_MHz": 9.66, "highest_NQR_line_MHz": 2.9}, "O3": {"Vzz_1e21_V_per_m2": 11.8, "asymmetry": 0.2, "isotope": "17O", "quadrupole_coupling_size_MHz": 7.32, "highest_NQR_line_MHz": 2.18}, "O4": {"Vzz_1e21_V_per_m2": 11.9, "asymmetry": 0.21, "isotope": "17O", "quadrupole_coupling_size_MHz": 7.39, "highest_NQR_line_MHz": 2.2}, "O5": {"Vzz_1e21_V_per_m2": -14.9, "asymmetry": 0.19, "isotope": "17O", "quadrupole_coupling_size_MHz": 9.24, "highest_NQR_line_MHz": 2.75}, "O6": {"Vzz_1e21_V_per_m2": 11.9, "asymmetry": 0.19, "isotope": "17O", "quadrupole_coupling_size_MHz": 7.35, "highest_NQR_line_MHz": 2.19}, "O7": {"Vzz_1e21_V_per_m2": 12.2, "asymmetry": 0.15, "isotope": "17O", "quadrupole_coupling_size_MHz": 7.55, "highest_NQR_line_MHz": 2.26}, "O8": {"Vzz_1e21_V_per_m2": -15.4, "asymmetry": 0.08, "isotope": "17O", "quadrupole_coupling_size_MHz": 9.54, "highest_NQR_line_MHz": 2.86}, "O9": {"Vzz_1e21_V_per_m2": 12.0, "asymmetry": 0.14, "isotope": "17O", "quadrupole_coupling_size_MHz": 7.41, "highest_NQR_line_MHz": 2.22}, "N1": {"Vzz_1e21_V_per_m2": -7.49, "asymmetry": 0.14, "Vzz_axis": "at 86° to its shortest bond (to C)", "isotope": "14N", "quadrupole_coupling_size_MHz": 3.7, "highest_NQR_line_MHz": 2.9}, "N2": {"Vzz_1e21_V_per_m2": -7.44, "asymmetry": 0.13, "Vzz_axis": "at 87° to its shortest bond (to C)", "isotope": "14N", "quadrupole_coupling_size_MHz": 3.68, "highest_NQR_line_MHz": 2.88}, "S1": {"Vzz_1e21_V_per_m2": 3.61, "asymmetry": 0.63, "isotope": "33S", "quadrupole_coupling_size_MHz": 6.05, "highest_NQR_line_MHz": 3.22}, "S2": {"Vzz_1e21_V_per_m2": 2.95, "asymmetry": 0.96, "isotope": "33S", "quadrupole_coupling_size_MHz": 4.95, "highest_NQR_line_MHz": 2.83}, "S3": {"Vzz_1e21_V_per_m2": 3.26, "asymmetry": 0.76, "isotope": "33S", "quadrupole_coupling_size_MHz": 5.48, "highest_NQR_line_MHz": 2.99}}}, "ground_state": {"method": "r²SCAN+rVV10", "program": "dft", "energy_above_hull_meV_per_atom": 245, "magnetic_order": "none"}, "notes_on_the_results": {"notes": ["By Löwdin's projections, N1's p orbital along the axis of Vzz holds 1.53 electrons, and the two across it 1.19 each on average; N2's p orbital along the axis of Vzz holds 1.53 electrons, and the two across it 1.19 each on average. These counts move charge from anions to cations, so they compare only between sites with like neighbours, and to about 0.03 electron. In our tests such counts followed large changes of a gradient, but not always those of about 10%.", "Where the asymmetry is near 1, Vzz's sign and axis say little."]}, "run_times": {"this_property": ["r²SCAN+rVV10 single point with electric field gradients (80 atoms, 60 k-points): 34 s on 16 vCPUs (AMD EPYC).", "r²SCAN+rVV10 single point (80 atoms, 60 k-points): 69 s on 16 vCPUs (Intel Xeon).", "Together these used 27 vCPU-minutes."]}}